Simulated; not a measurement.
{"material": "amorphous Al₃O₃N", "defect": "F in place of O", "method": "These results are calculated by density functional theory, in the hybrid HSE06 unless a key names another functional. The film is modelled by 6 periodic cells, with no surface, which were chosen from 12 for a low energy and a wide gap. First the learned potential PET-MAD-S 1.6 quenched them from the melt at about 60 K/ps, with springs to keep hot anions from pairing. r²SCAN then aged each by keeping whichever of over 100 local disturbances lowered it, and r²SCAN+rVV10 relaxed it to zero stress. Plain r²SCAN then relaxed its atoms once more. Each site is a random O atom of a cell. The film only relaxes about the defect, and isn't melted or annealed with it, so an impurity that was there during growth may be bonded otherwise. Our plane-wave PAW DFT code relaxed each charge at fixed volume and spin, first in r²SCAN (500 eV) from distorted starts and from the neighbouring charges' structures, and then in HSE06 (450 eV) from the best of those, at the k-point (¼, ¼, ¼), with Γ too for the band edges. Spin–orbit coupling and zero-point motion are left out. Charged cells have Kumagai and Oba's correction, and vertical levels that of Gake et al., both in our own code, with the film's dielectric constants from perturbation theory in r²SCAN, at Γ in one to three of its cells.", "known_error": "In our tests, mostly on vacancies, H and main-group guests in oxides and nitrides, a site's thermodynamic level in HSE06 moved by 0.05 eV in VASP at the same structures (root mean square), by 0.2 in a cell four times as large, and by 0.2 with 60% more starts, which moved a mean of six sites by 0.1. Most hardly moved, and a few by 1 eV or more. Those starts moved HSE06's vertical levels by 0.4 eV, and formation energies in both HSE06 and r²SCAN by 0.2, apart from two sites in Si₃N₄. Where we compared them, HSE06's gaps of such cells lay from about 1.5 eV under measured ones (SiO₂ and AlN) to about 1 over (Nb₂O₅), so whether a level near an edge is in a real film's gap isn't settled.", "check_against_measurements": "We found no measured level of an identified defect in an amorphous nitride. In HSE06, eleven vertical levels in amorphous oxides were 0.9 eV from measured absorption, photoemission and detrapping energies (root mean square), which misses our bar of 0.6, though an absorption also has the attraction that these leave out. The error in a change was 1.2 eV, against 2.1 for predicting none. HSE06's thermodynamic levels in two silicate glasses failed against redox potentials in melts: under 80% of pairs were in order, and changes were worse than predicting none. A melt compensates each charge and these cells don't, and the errors follow the defect's charge, by about 1 eV for each unit.", "definitions": "A level is the Fermi level at which two relaxed charges are equal in energy, whatever barrier lies between them. A vertical level keeps the atoms of its first charge, and has no attraction between electron and hole. Each method's edges are its own highest filled and lowest empty levels of the same cell with nothing added. They can be tail states, and they and the film's own traps can lie on the miscoordinated atoms that a fast quench leaves. U is the level at which a charge gains an electron less that at which it loses one. It is given only at sites where every carrier is on or beside the defect, so its mean needn't be the difference of the mean levels. A carrier counts as spread if under about half of it lies in a sphere of 15 atoms' volume. So small a cell can't hold a shallow, hydrogen-like state. A state with no unpaired electron is spin-restricted. Each method has its own state of each charge, which is the lowest that it found, except that one with a spread carrier has to be 0.7 eV lower to count, and one with a carrier trapped elsewhere 0.5 eV. Charges that weren't tried can be lower, as the film itself can trap further carriers. A bond is any contact within 0.45 Å of the covalent radii's sum that no third atom bridges at over 80°. Formation energies have the Fermi level at the method's own valence edge, and exchange atoms with F₂ molecules and O₂ molecules. They leave out what the glass itself gained, where undoing the defect shows a gain. An atom's spin or share is that in its Voronoi cell.", "charges_tried": ["+1", "0", "−1"], "site": "2 of 6", "place_angstrom": [9.31, 0.78, 4.34], "bonds_of_the_O_that_was_there_in_r2scan": "Al at 1.81, Al at 1.85, Al at 1.89 Å", "the_host_cells_atoms_by_number_of_bonds_in_r2scan": {"Al": {"4": 33, "5": 14, "6": 1}, "N": {"4": 16}, "O": {"2": 1, "3": 46, "4": 1}}, "structure_before_relaxing_made_from_the_r2scan_host": {"lattice_angstrom": [[10.83, -0.021, -0.147], [-0.018, 10.621, 0.015], [-0.146, 0.015, 10.441]], "positions_angstrom": {"Al1": [10.69, 5.09, 6.1], "Al2": [5.33, 10.4, 3.78], "Al3": [3.83, 0.73, 1.38], "Al4": [0.95, 2.64, 6.53], "Al5": [10.08, 8.61, 6.7], "Al6": [8.13, 3.46, 7.27], "Al7": [7.91, 5.09, 4.01], "Al8": [6.47, 2.72, 2.48], "Al9": [2.58, 6.71, 5.22], "Al10": [0.28, -0.1, 8.35], "Al11": [0.52, 5.83, 0.44], "Al12": [1.4, 1.16, 0.45], "Al13": [2.4, 9.8, 6.02], "Al14": [5.52, 9.74, 6.76], "Al15": [6.26, 5.84, 8.37], "Al16": [10.57, 10.01, 4.4], "Al17": [7.61, 9.39, 5.25], "Al18": [5.13, 4.28, 5.08], "Al19": [6.81, 8.02, 2.64], "Al20": [9.78, 3.62, 1.84], "Al21": [5.9, 6.08, 0.78], "Al22": [2.0, 3.89, 9.03], "Al23": [5.61, 6.8, 5.37], "Al24": [7.56, 3.8, 10.16], "Al25": [9.07, 10.27, 0.11], "Al26": [6.55, 1.73, 5.51], "Al27": [9.34, 2.59, 4.32], "Al28": [3.84, 0.28, 8.81], "Al29": [3.45, 6.28, -0.08], "Al30": [4.07, 6.45, 3.14], "Al31": [4.03, 7.61, 7.81], "Al32": [8.48, 0.0, 2.88], "Al33": [1.47, 7.63, 7.89], "Al34": [8.14, 0.36, 7.85], "Al35": [9.42, 7.2, 4.07], "Al36": [9.36, 6.21, 8.26], "Al37": [2.45, 9.14, 3.05], "Al38": [1.61, 2.55, 3.37], "Al39": [6.6, 0.96, -0.03], "Al40": [2.16, 9.0, 0.1], "Al41": [8.26, 7.08, 0.03], "Al42": [3.68, 1.49, 5.9], "Al43": [1.11, 5.94, 3.24], "Al44": [5.14, 3.01, 8.13], "Al45": [5.31, 8.86, -0.07], "Al46": [10.78, 8.47, 1.59], "Al47": [10.2, 2.21, 9.25], "Al48": [3.98, 3.88, 2.24], "N49": [4.31, 5.56, 1.53], "N50": [4.08, 5.74, 4.91], "N51": [10.48, 0.5, 9.99], "N52": [4.77, 9.23, 8.45], "N53": [2.74, 0.24, 10.27], "N54": [6.61, 7.81, 0.82], "N55": [2.71, 8.03, 6.5], "N56": [2.49, 7.31, 3.38], "N57": [9.31, 8.7, 5.09], "N58": [7.06, 0.17, 6.4], "N59": [6.74, 4.03, 8.42], "N60": [4.36, 10.44, 5.41], "N61": [8.26, 3.55, 3.0], "N62": [5.06, 2.73, 6.18], "N63": [-0.16, 6.99, 7.38], "N64": [7.04, 9.61, 3.5], "O65": [1.22, 4.16, 7.43], "O66": [0.57, 9.86, 6.54], "O67": [10.7, 7.27, 2.91], "O68": [7.95, 6.73, 3.15], "O69": [5.43, 3.91, 3.37], "O70": [5.04, 6.16, 9.61], "O71": [2.9, 0.61, 7.28], "O72": [1.05, 7.47, 0.61], "O73": [1.55, 9.93, 4.37], "O74": [8.66, 2.04, 8.21], "O75": [3.65, 3.57, 8.73], "O76": [5.44, 7.45, 3.58], "O77": [5.31, 1.39, 8.89], "O78": [1.87, 5.15, 10.28], "O79": [1.11, 5.73, 5.05], "O80": [7.54, -0.07, 9.43], "O81": [1.16, 2.73, -0.46], "O82": [10.95, 5.01, 1.82], "O83": [4.59, 2.29, 1.76], "O84": [6.26, 1.41, 3.76], "O85": [10.7, 2.56, 2.94], "O86": [9.31, 8.52, 0.47], "O87": [3.93, 10.11, 2.73], "O88": [5.23, 6.51, 7.14], "O89": [6.66, 5.3, 5.25], "O90": [7.48, 5.35, 0.52], "O91": [7.72, 6.85, 8.64], "O92": [2.14, 1.5, 2.04], "O93": [9.98, 9.72, 2.68], "O94": [10.52, 3.32, 5.43], "O95": [9.37, 5.64, 4.89], "O96": [2.41, 4.09, 3.03], "O97": [6.35, 8.34, 5.93], "O98": [9.41, 3.28, 0.08], "O99": [9.66, 6.06, 9.97], "O100": [9.35, 4.68, 7.42], "O101": [9.41, 9.77, 7.85], "O102": [1.44, 9.54, 1.67], "O103": [2.12, 2.13, 5.17], "O104": [2.76, 6.8, 8.72], "O105": [6.78, 2.63, 0.64], "O106": [5.39, 10.5, 0.67], "O107": [8.13, 0.56, 1.3], "O108": [7.92, 2.83, 5.64], "O109": [3.71, 8.1, 0.36], "O110": [0.3, 1.59, 7.77], "O111": [1.25, 9.09, 8.89], "F112": [9.31, 0.78, 4.34]}}, "gap_in_hse06_ev": 4.77, "gap_in_r2scan_ev": 3.84, "levels": [{"charges": "+1/0", "above_valence_edge_in_hse06_ev": 3.68, "below_conduction_edge_in_hse06_ev": 1.09, "above_valence_edge_in_r2scan_ev": 2.89, "notes_on_hse06": ["Here a carrier lies mainly on the film's atoms beyond the defect's first neighbours at charge 0, in a trap that the film has anyway or that the defect made."]}, {"charges": "0/−1", "above_valence_edge_in_hse06_ev": 3.56, "below_conduction_edge_in_hse06_ev": 1.2, "above_valence_edge_in_r2scan_ev": 2.97, "notes_on_hse06": ["Here a carrier lies mainly on the film's atoms beyond the defect's first neighbours at charge 0 and −1, in a trap that the film has anyway or that the defect made."]}, {"charges": "+1/−1", "above_valence_edge_in_hse06_ev": 3.62, "below_conduction_edge_in_hse06_ev": 1.14, "above_valence_edge_in_r2scan_ev": 2.93, "notes_on_hse06": ["Here a carrier lies mainly on the film's atoms beyond the defect's first neighbours at charge −1, in a trap that the film has anyway or that the defect made."]}], "states_in_hse06": [{"charge": "+1", "unpaired_electrons": 0, "lowest_of_the_charges_tried_at_fermi_levels": "below 3.62 eV", "formation_energy_in_hse06_ev": -2.17, "formation_energy_in_r2scan_ev": -1.37, "correction_included_in_hse06_ev": 0.19, "bonds_of_the_added_F": "Al at 1.82, Al at 1.82 Å", "unpaired_electrons_tried_in_either_method": [0], "starts": {"HSE06": 1, "r²SCAN": 8}, "largest_force_ev_per_angstrom": 0.012, "relaxed_positions_of_atoms_that_moved_over_0.15_angstrom": {"Al16": [10.83, 9.6, 4.45], "Al27": [9.3, 2.77, 4.31], "Al37": [2.56, 9.06, 2.99], "O66": [0.58, 9.76, 6.43], "O67": [10.75, 7.39, 3.03], "O73": [1.74, 9.81, 4.36], "O93": [10.08, 9.84, 2.83], "F112": [9.02, 0.98, 4.24]}}, {"charge": "0", "unpaired_electrons": 1, "carriers": "some trapped elsewhere in the film", "formation_energy_in_hse06_ev": 1.51, "formation_energy_in_r2scan_ev": 1.51, "bonds_of_the_added_F": "Al at 1.77, Al at 1.97 Å", "atoms_with_most_spin": [{"atom": "Al32", "spin": 0.4, "from_the_added_atom_angstrom": 2.9, "bonds": "O at 1.71, O at 1.79, N at 1.86 Å"}, {"atom": "Al27", "spin": 0.19, "from_the_added_atom_angstrom": 2.0, "bonds": "O at 1.80, O at 1.91, O at 1.95, F at 1.97, N at 1.99 Å"}], "other_minima": [{"uncorrected_energy_over_this_in_hse06_ev": 0.36, "unpaired_electrons": 1}], "unpaired_electrons_tried_in_either_method": [1], "starts": {"HSE06": 3, "r²SCAN": 13}, "largest_force_ev_per_angstrom": 0.011, "relaxed_positions_of_atoms_that_moved_over_0.15_angstrom": {"Al16": [10.71, 9.95, 4.5], "O67": [10.69, 7.4, 2.98], "O93": [9.99, 9.92, 2.82], "F112": [10.19, 0.94, 5.0]}}, {"charge": "−1", "unpaired_electrons": 0, "carriers": "some trapped elsewhere in the film", "lowest_of_the_charges_tried_at_fermi_levels": "above 3.62 eV", "formation_energy_in_hse06_ev": 5.08, "formation_energy_in_r2scan_ev": 4.49, "correction_included_in_hse06_ev": 0.22, "bonds_of_the_added_F": "Al at 1.73, Al at 2.23 Å", "shortest_new_or_shortened_unbridged_contacts_between_the_films_cations": ["Al27–Al32 at 2.69 Å"], "trapped_pairs": [{"what": "a pair of electrons", "mainly_on": [{"atom": "Al32", "share": 0.31, "from_the_added_atom_angstrom": 3.2, "bonds": "O at 1.75, O at 1.86, N at 1.91, Al at 2.69 Å"}, {"atom": "Al27", "share": 0.23, "from_the_added_atom_angstrom": 2.3, "bonds": "O at 1.86, O at 1.97, O at 2.02, N at 2.02, Al at 2.69 Å"}]}], "unpaired_electrons_tried_in_either_method": [0, 2], "starts": {"HSE06": 1, "r²SCAN": 30}, "largest_force_ev_per_angstrom": 0.028, "relaxed_positions_of_atoms_that_moved_over_0.15_angstrom": {"Al4": [0.8, 2.51, 6.43], "Al27": [9.25, 2.45, 4.22], "Al32": [8.41, 0.24, 2.93], "O66": [0.76, 9.61, 6.77], "O67": [10.71, 7.4, 3.0], "O73": [1.62, 9.8, 4.45], "O84": [6.1, 1.45, 3.75], "O93": [9.97, 9.9, 2.71], "O111": [1.22, 9.03, 9.05], "F112": [10.62, 0.89, 5.12]}}]}